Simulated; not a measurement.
{"material": "ZrO2 with Sr on 6.25% of the cation sites and Ta on 12.5% of the cation sites, stress-free", "series": ["Fluorite oxides with 2 Sr on cation sites and 4 Ta on cation sites, in a cell of 32 formula units, stress-free: the host changes", "ZrO2 with 2 X on cation sites and 4 Ta on cation sites, in a cell of 32 formula units, stress-free: the element X changes", "ZrO2 with n Sr on cation sites and 2n Ta on cation sites, in a cell of 32 formula units, stress-free: the number n changes"], "method": "Plane-wave PAW DFT in our DFT code, with static nuclei, in a neutral periodic cell of 32 formula units, Zr26Ta4Sr2O64. Structures were searched with the learned potential PET-MAD, which also proposed the steps, and relaxed on r²SCAN+rVV10's forces at the k-point (¼, ¼, ¼). Values in r²SCAN, PBEsol and LDA are each relaxed again in that functional, on its own lattice, and HSE06's are single points on the r²SCAN+rVV10 structures. Energies, gaps and charges are taken on four k-points that include Γ, after a search for lower electronic states, which also tries spin in the main method, and in the others if the gap is narrow. A gap is between the last filled and the first empty level there, a defect's included. The smooth cutoff is centred at 570 eV, or 510 eV in HSE06. The cell's edges are free and its angles held, but for the monoclinic phase's own. The polar phase's long axis is a, its polar and spacer layers alternate along b, and its polar axis is c. Space groups are those of the pure oxides. Each phase was tested for a plateau by relaxing its atoms further, towards 0.001 eV/Å, and then its cell if they moved, and any fall of over 0.5 meV per formula unit was kept. The cations are in one fixed quasi-random arrangement. Coordinations are Hoppe's effective ones, with their weighted bond lengths. The search for the tetragonal phase leans against forms in which Hf and Zr lose their eighth bond, and of two searches for a sevenfold phase, one that keeps it whole is preferred to one that half collapses. Two cells' levels are lined up by the mean electrostatic potential at their O atoms. There is no vibrational, surface or interface energy.", "known_errors": ["The checks against measurements give mean differences, for r²SCAN+rVV10 unless another method is named. Our marks were set beforehand. A value's is in brackets, and changes between compositions or stresses have to be within 50% of their size, with 80% going the right way.", "The polar phase's lattice constants, against measured ones of HfO2 with Ce, Y or Zr and of ZrO2: 0.6% off on 16 values (mark 1%). This met our marks.", "The HSE06 gap, against a film of Hf0.5Zr0.5O2: 6% too high on 1 value (mark 10%). This met our marks.", "The tetragonal phase's energy over the monoclinic's at 0 K, against the heats of that change in hot HfO2 and ZrO2: 28% too high on 2 values (mark 30%); the change is 98% off. This missed our marks.", "Whether the dopants with which one lab found a high remanent polarisation (Y, La, Sr, Ba, Nd, Sm and Er) favour polar over monoclinic HfO2, at 6.25%, more than those with a low one (Al, Ga, In, Mg, Co and Ni): 42 of 42 pairs go the right way. This met our marks. The order within either group wasn't tested.", "Which way HfO2's phases move with more Y, Sr, Ba, Mg or Ce, against experiment: 5 of 6 go the right way. This met our marks. The wrong one is Mg's.", "Other dopants weren't checked, nor the effects of vacancies or strain.", "VASP's r²SCAN+rVV10 differs by 6% on 23 energies (of 36 meV per formula unit on average).", "In undoped crystals, on 33 energies (of 47 meV per formula unit on average), the differences from the RPA are 6% for r²SCAN+rVV10, 33% for r²SCAN, 13% for PBEsol, 35% for LDA and 50% for HSE06.", "A doped cell's stress-free phases are searched twice, the second time harder. So a lower form may remain.", "Another quasi-random arrangement of the dopants changed 84 energies between phases by 24% on average, and 28 meV per formula unit at most."], "doubts": ["Some of these results are doubtful; see the notes after them."], "energy_over_the_polar_phase_meV_per_formula_unit": {"monoclinic (P2₁/c)": {"r²SCAN+rVV10": -42.5, "r²SCAN": -55.5, "PBEsol": -58.8, "LDA": -47.0, "HSE06": -66.1, "methods_agree_on_the_sign": "yes"}, "antipolar orthorhombic (Pbca)": {"r²SCAN+rVV10": -11.3, "r²SCAN": -5.2, "PBEsol": -8.1, "LDA": -10.9, "HSE06": -1.1, "methods_agree_on_the_sign": "too close to tell"}, "tetragonal (P4₂/nmc)": {"r²SCAN+rVV10": 8.9, "r²SCAN": 3.1, "PBEsol": 10.3, "LDA": 3.5, "HSE06": 3.3, "methods_agree_on_the_sign": "yes"}}, "lowest_of_these": {"r²SCAN+rVV10": "monoclinic", "r²SCAN": "monoclinic", "PBEsol": "monoclinic", "LDA": "monoclinic", "HSE06": "monoclinic"}, "r²SCAN+rVV10_over_the_polar_phase_in_two_other_quasi_random_arrangements_searched_once_meV_per_formula_unit": [{"monoclinic": -25.5, "antipolar": -11.9, "tetragonal": 8.8}, {"monoclinic": -13.1, "antipolar": -14.6, "tetragonal": -0.5}], "changes": {"from": "ZrO2, stress-free", "the monoclinic (P2₁/c) phase's energy over the polar phase's, in meV per formula unit": {"r²SCAN+rVV10": -8.3, "r²SCAN": -5.1, "PBEsol": -6.1, "LDA": -7.5, "HSE06": -3.4, "methods_agree_on_the_sign": "yes"}, "the antipolar orthorhombic (Pbca) phase's energy over the polar phase's, in meV per formula unit": {"r²SCAN+rVV10": 2.5, "r²SCAN": 4.8, "PBEsol": 3.1, "LDA": 2.3, "HSE06": 6.3, "methods_agree_on_the_sign": "yes"}, "the tetragonal (P4₂/nmc) phase's energy over the polar phase's, in meV per formula unit": {"r²SCAN+rVV10": -17.9, "r²SCAN": -27.3, "PBEsol": -15.7, "LDA": -6.6, "HSE06": -28.4, "methods_agree_on_the_sign": "yes"}, "the polar phase's gap, in eV": {"r²SCAN+rVV10": -0.36, "r²SCAN": -0.33, "PBEsol": -0.33, "LDA": -0.38, "HSE06": -0.38, "methods_agree_on_the_sign": "yes"}, "the polar phase's last filled and first empty levels, in eV": {"HSE06": [0.07, -0.31]}}, "phases": {"polar orthorhombic (Pca2₁)": {"search": "PET-MAD relaxed 59 starts, of which 59 kept this phase, and r²SCAN+rVV10 refined 3.", "r²SCAN+rVV10": {"a_b_c_A": [5.281, 5.069, 5.121], "volume_per_cation_site_A3": 34.27, "by_element": {"Ta": {"coordination": 6.4, "bond_A": 2.038, "bader_charge_e": 3.03}, "Zr": {"coordination": 6.6, "bond_A": 2.142, "bader_charge_e": 2.69}, "Sr": {"coordination": 6.9, "bond_A": 2.398, "bader_charge_e": 1.59}, "O": {"coordination": 3.2, "bond_A": 2.13, "bader_charge_e": -1.33}}, "mean_anion_shifts_from_fluorite_A": {"tetragonal_along_a": 0.35, "polar_along_c": 0.255, "antipolar_along_c": 0.247}, "rms_shift_from_the_pure_phase_A": 0.16}, "r²SCAN": {"a_b_c_A": [5.303, 5.081, 5.134]}, "PBEsol": {"a_b_c_A": [5.267, 5.061, 5.11]}, "LDA": {"a_b_c_A": [5.217, 5.025, 5.071]}, "gap_eV": {"r²SCAN+rVV10": 4.04, "r²SCAN": 4.07, "PBEsol": 3.54, "LDA": 3.52, "HSE06": 5.14}}, "monoclinic (P2₁/c)": {"search": "PET-MAD relaxed 51 starts, of which 51 kept this phase, and r²SCAN+rVV10 refined 2.", "r²SCAN+rVV10": {"a_b_c_A": [5.285, 5.144, 5.238], "angles_deg": [90.0, 90.0, 98.9], "volume_per_cation_site_A3": 35.17, "by_element": {"Ta": {"coordination": 6.3, "bond_A": 2.035, "bader_charge_e": 3.02}, "Zr": {"coordination": 6.6, "bond_A": 2.142, "bader_charge_e": 2.68}, "Sr": {"coordination": 6.8, "bond_A": 2.384, "bader_charge_e": 1.59}, "O": {"coordination": 3.3, "bond_A": 2.13, "bader_charge_e": -1.33}}}, "r²SCAN": {"a_b_c_A": [5.328, 5.17, 5.235], "angles_deg": [90.0, 90.0, 99.2]}, "PBEsol": {"a_b_c_A": [5.292, 5.145, 5.221], "angles_deg": [90.0, 90.0, 99.4]}, "LDA": {"a_b_c_A": [5.233, 5.1, 5.19], "angles_deg": [90.0, 90.0, 99.2]}, "gap_eV": {"r²SCAN+rVV10": 3.95, "r²SCAN": 3.96, "PBEsol": 3.45, "LDA": 3.43, "HSE06": 5.05}, "last_filled_and_first_empty_levels'_shifts_from_the_polar_phase_eV": {"HSE06": [-0.03, -0.12]}}, "antipolar orthorhombic (Pbca)": {"search": "PET-MAD relaxed 51 starts, of which 51 kept this phase, and r²SCAN+rVV10 refined 2.", "r²SCAN+rVV10": {"a_b_c_A": [5.27, 5.044, 5.097], "volume_per_cation_site_A3": 33.88, "by_element": {"Ta": {"coordination": 6.5, "bond_A": 2.045, "bader_charge_e": 3.03}, "Zr": {"coordination": 6.7, "bond_A": 2.148, "bader_charge_e": 2.69}, "Sr": {"coordination": 6.8, "bond_A": 2.395, "bader_charge_e": 1.59}, "O": {"coordination": 3.3, "bond_A": 2.133, "bader_charge_e": -1.33}}}, "r²SCAN": {"a_b_c_A": [5.28, 5.059, 5.113]}, "PBEsol": {"a_b_c_A": [5.259, 5.036, 5.087]}, "LDA": {"a_b_c_A": [5.221, 4.999, 5.042]}, "gap_eV": {"r²SCAN+rVV10": 3.51, "r²SCAN": 3.52, "PBEsol": 3.06, "LDA": 3.03, "HSE06": 4.59}, "last_filled_and_first_empty_levels'_shifts_from_the_polar_phase_eV": {"HSE06": [0.37, -0.18]}}, "tetragonal (P4₂/nmc)": {"search": "PET-MAD relaxed 75 starts, of which 74 kept this phase, and r²SCAN+rVV10 refined 11.", "r²SCAN+rVV10": {"a_b_c_A": [5.314, 5.096, 5.121], "volume_per_cation_site_A3": 34.67, "by_element": {"Ta": {"coordination": 5.5, "bond_A": 1.977, "bader_charge_e": 3.02}, "Zr": {"coordination": 6.2, "bond_A": 2.135, "bader_charge_e": 2.69}, "Sr": {"coordination": 7.8, "bond_A": 2.444, "bader_charge_e": 1.6}, "O": {"coordination": 3.0, "bond_A": 2.115, "bader_charge_e": -1.33}}, "rms_shift_from_the_pure_phase_A": 0.29, "share_of_Hf_and_Zr_with_eight_bonds_of_those_that_vacancies_allow": 0.35}, "r²SCAN": {"a_b_c_A": [5.348, 5.11, 5.135]}, "PBEsol": {"a_b_c_A": [5.3, 5.089, 5.112]}, "LDA": {"a_b_c_A": [5.123, 5.051, 5.064]}, "gap_eV": {"r²SCAN+rVV10": 4.25, "r²SCAN": 4.26, "PBEsol": 3.75, "LDA": 3.44, "HSE06": 5.38}, "last_filled_and_first_empty_levels'_shifts_from_the_polar_phase_eV": {"HSE06": [-0.03, 0.21]}}, "non-polar orthorhombic (Pbcn)": {"search": "PET-MAD relaxed 51 starts, of which 51 kept this phase, and r²SCAN+rVV10 refined 4.", "not_found": "In r²SCAN+rVV10 it relaxed to a structure nearer to the tetragonal phase. It ended 0.23 Å rms from the pure tetragonal phase, with 0 atoms over 0.7 Å from its sites, and 14% of the way to the polar phase. That end lies at +13.0 meV per formula unit from the polar phase."}}, "r²SCAN+rVV10_structure_of_the_polar_phase": {"cell_A": [[10.562, 0.0, 0.0], [0.0, 10.139, 0.0], [0.0, 0.0, 10.242]], "fractional_positions": {"Ta": "0.0171 0.0108 0.0035; 0.5184 0.5116 0.4990; 0.4798 0.7410 0.7550; 0.7347 0.5138 0.2437", "Zr": "0.0154 0.0069 0.4982; 0.9865 0.2448 0.2506; 0.9802 0.2435 0.7497; 0.0136 0.5082 0.9987; 0.0168 0.5060 0.5001; 0.9871 0.7403 0.2490; 0.9869 0.7377 0.7477; 0.2387 0.0135 0.2481; 0.2333 0.0053 0.7515; 0.2717 0.2435 0.9948; 0.2608 0.2371 0.5032; 0.2342 0.5002 0.7533; 0.2615 0.7441 0.0066; 0.2631 0.7426 0.5006; 0.5140 0.0123 0.9998; 0.5143 0.0080 0.4970; 0.4827 0.2397 0.7388; 0.4985 0.4978 0.0022; 0.4888 0.7485 0.2544; 0.7371 0.0059 0.2513; 0.7351 0.0065 0.7517; 0.7619 0.2437 0.9953; 0.7647 0.2386 0.4975; 0.7316 0.5071 0.7517; 0.7634 0.7474 0.0021; 0.7673 0.7402 0.5004", "Sr": "0.2450 0.5035 0.2514; 0.4959 0.2499 0.2530", "O": "0.1374 0.1470 0.1214; 0.1136 0.1418 0.3734; 0.1323 0.1395 0.6283; 0.1024 0.1327 0.8764; 0.0576 0.4005 0.1635; 0.1684 0.3961 0.4432; 0.0594 0.4097 0.6824; 0.1709 0.4029 0.9195; 0.1191 0.6575 0.1173; 0.1097 0.6510 0.3842; 0.1395 0.6378 0.6281; 0.1106 0.6438 0.8740; 0.0639 0.9178 0.1710; 0.1801 0.9079 0.4291; 0.0697 0.9029 0.6770; 0.1815 0.9162 0.9370; 0.3752 0.0956 0.1152; 0.3619 0.1057 0.3811; 0.3832 0.0973 0.6257; 0.3647 0.1110 0.8687; 0.3557 0.3667 0.1122; 0.4239 0.3623 0.4504; 0.3085 0.3328 0.6766; 0.4252 0.3567 0.8876; 0.4004 0.6327 0.1169; 0.3839 0.6134 0.3952; 0.3978 0.6048 0.6350; 0.3549 0.6156 0.8747; 0.3122 0.8403 0.1866; 0.4277 0.8473 0.4296; 0.3171 0.8330 0.6854; 0.4317 0.8462 0.9150; 0.6500 0.1311 0.1168; 0.6299 0.1306 0.3863; 0.6337 0.1344 0.6280; 0.6115 0.1468 0.8739; 0.5842 0.4389 0.1714; 0.6749 0.4098 0.4178; 0.5693 0.4080 0.6603; 0.6739 0.4100 0.9235; 0.6488 0.6595 0.1357; 0.6187 0.6343 0.3754; 0.6320 0.6424 0.6244; 0.6005 0.6464 0.8721; 0.5655 0.9119 0.1760; 0.6755 0.8937 0.4206; 0.5630 0.8924 0.6818; 0.6818 0.9080 0.9256; 0.8958 0.1121 0.1184; 0.8685 0.1033 0.3730; 0.8833 0.1068 0.6244; 0.8623 0.1042 0.8773; 0.8087 0.3475 0.1838; 0.9242 0.3413 0.4275; 0.8106 0.3400 0.6782; 0.9217 0.3461 0.9221; 0.8776 0.5989 0.1293; 0.8610 0.6047 0.3717; 0.8844 0.6057 0.6261; 0.8587 0.6170 0.8763; 0.8242 0.8448 0.1747; 0.9292 0.8420 0.4276; 0.8173 0.8418 0.6782; 0.9383 0.8563 0.9321"}}, "notes_on_the_results": {"doubts": ["The cell that is listed as tetragonal is so only on average. It has distorted with the cell's own period, and only 35% of the Hf and Zr that could have eight bonds keep them. An undistorted tetragonal phase would lie higher."]}, "run_times": ["one phase's search with PET-MAD, and its r²SCAN+rVV10 relaxations in our DFT code, 20 runs (96 atoms): 119 to 1,511 s each on 8 vCPUs (AMD EPYC 9755, Intel Xeon).", "tighter r²SCAN+rVV10 relaxations of the phases in our DFT code, 13 runs (96 atoms): 48 to 278 s each on 8 vCPUs (AMD EPYC 9755).", "r²SCAN+rVV10 single points in our DFT code, with a search for lower electronic states and Bader charges (96 atoms): 1,869 s on 8 vCPUs (AMD EPYC 9755).", "the phases, bands and saddle relaxed again in r²SCAN, in our DFT code, with steps from PET-MAD (96 atoms): 2,911 s on 8 vCPUs (AMD EPYC 9755).", "tighter r²SCAN relaxations of the phases in our DFT code (96 atoms): 239 s on 8 vCPUs (AMD EPYC 9755).", "r²SCAN single points in our DFT code, with a search for lower electronic states (96 atoms): 703 s on 8 vCPUs (AMD EPYC 9755).", "the phases, bands and saddle relaxed again in PBEsol, in our DFT code, with steps from PET-MAD (96 atoms): 2,389 s on 8 vCPUs (AMD EPYC 9755).", "tighter PBEsol relaxations of the phases in our DFT code (96 atoms): 186 s on 8 vCPUs (AMD EPYC 9755).", "PBEsol single points in our DFT code, with a search for lower electronic states (96 atoms): 204 s on 8 vCPUs (AMD EPYC 9755).", "the phases, bands and saddle relaxed again in LDA, in our DFT code, with steps from PET-MAD (96 atoms): 2,654 s on 8 vCPUs (AMD EPYC 9755).", "tighter LDA relaxations of the phases in our DFT code (96 atoms): 128 s on 8 vCPUs (AMD EPYC 9755).", "LDA single points in our DFT code, with a search for lower electronic states (96 atoms): 181 s on 8 vCPUs (AMD EPYC 9755).", "HSE06 single points in our DFT code, with a search for lower electronic states, 2 runs (96 atoms): 62 to 83 s each on one H100.", "r²SCAN+rVV10 single points in our DFT code, with a search for lower electronic states, 3 runs (96 atoms): 185 to 215 s each on 8 vCPUs (AMD EPYC 9755)."]}